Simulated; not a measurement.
{"property": "core-level binding energies and their shifts (XPS)", "surface": "bare CoSi₂(111), ending in a Si–Co–Si trilayer", "species": "H2 (hydrogen), after a reaction on the surface. It is split into 2 × H (bonded to the surface's Co and Si). Within the adsorbate 1 H–H bond opened.", "structure_from": "r²SCAN+rVV10 in our DFT code relaxed it, after a search with a learned potential. That search was for the whole adsorbate and met this product on the way, so other products may lie lower, and the barrier to it wasn't calculated. In that functional it lies at -0.82 eV from the clean slab and the free adsorbate.", "series": ["Core levels of the products of the adsorption of light diatomic gases on bare CoSi₂(111), ending in a Si–Co–Si trilayer, changing the molecule", "Core levels of the products of the adsorption of H2 on bare silicides and aluminides, changing the compound"], "slab": "The slab was cut from the bulk crystal, with 3 Si–Co–Si trilayers. The lowest is held at the bulk's places. Here its cell has 54 Si, 27 Co and 2 H in all, on 1.10 nm², which makes 0.91 of the added species per nm².", "definition": "A binding energy is the energy that takes one electron out of that atom's core shell, with the other electrons relaxed and the nuclei held, as in the main line of an X-ray photoelectron spectrum (XPS). It counts from the Fermi level. For a shift from a gas, the clean face's work function is added. A shift is this line less the other, so that a positive one is a higher binding energy. Its initial-state part is the change in the depth of the shell's Kohn–Sham level without a hole, and its final-state part is the rest, which is negative where the hole is better screened. Satellites, multiplets and vibrations are left out.", "method": "Plane-wave PAW DFT in VASP 6.6.1, in r²SCAN, RPBE and PBEsol, all on that one structure, with a cutoff of 450 eV, real-space projectors, Gaussian smearing of 0.15 eV, a shifted 3×3 mesh, and the Coulomb kernel cut off across the vacuum. The PAW files are Si_GW, Co and H. Each energy is the difference of two self-consistent total energies, with and without the hole (ΔSCF). The hole is spherical and has no spin, and the rest of the core is frozen. The runs have no spin. The electron goes to the Fermi level. Our own classical correction, for a charge and its mirror image with the calculated dipole, takes out the repulsion of the hole's periodic images. Charges are Bader's, from critic2, and count the hole's own. They're only a rough guide to a shift, since a hole makes its atom's basin swell, and the border between two atoms of one element moves easily. So a species' gain of Bader electrons overstates what the hole draws from the slab, most of all where its atom is bonded to the surface. A bond here is a distance within about 0.4 Å of the sum of two covalent radii.", "scale": "The calculation gives only differences, so each functional is made to match one measured line of each element, which no shift depends on: Co 2p3/2 at 778.06 eV from the Fermi level in CoTe₂ (as given by Shelke et al., 2025); Si 2p3/2 at 107.1 eV in SiH4 gas (our estimate from the 107.3 eV that Ozaki et al., 2016 give for Si 2p, which we take for the doublet's centre).", "known_errors": "Our lab check was on faces of metals, clean and with atoms or small molecules. r²SCAN missed 19 measured shifts of the substrate's own top atoms by 0.07 eV on average, or 20% of their mean size (RPBE by 0.06 eV and PBEsol by 0.06 eV), and by 0.1 at most, and had the right sign in 15 of the 15 of 0.2 eV or more. It missed 34 binding energies by 0.20 eV on average, or 0.05% (RPBE by 0.26 eV and PBEsol by 0.27 eV), and by 0.7 at most. In a change of those from one species or surface to another it missed by 0.29 eV, or 23% of the changes' mean size. That met our own marks. It had no case like this one, with such a species on this sort of substrate, so these values' errors may be larger. The scale of Co is set in a metallic crystal, and carries over to other materials less well. On such scales r²SCAN's binding energies of gases were off from measurements by -0.1 to +0.1 eV for Sn, -1.2 to -0.3 eV for Ti, -1.1 to -0.3 eV for Cr, +0.3 to +0.4 eV for Fe and +0.2 to +0.9 eV for Co (at most 0.3%), and no other element was tested. A distance between such a line and another element's has that error too, and shifts between like compounds should be surer. On the molecules by which we chose the PAW files, r²SCAN's shifts differed on average from those of all-electron PySCF, whose whole core relaxes, by 0.04 eV for Co (5%; 2 molecules; 0.17 eV in the final-state part alone) and 0.18 eV for Si (7%; 6 molecules; 0.11 eV in the final-state part alone). In tests on Al, Cu or Ru, a line moved by 0.02 eV on average and 0.07 at most with the holes twice as far apart, at the same coverage (6 holes, in PBEsol); by 0.01 eV on average and 0.02 at most with a finer k-mesh (6 holes, in PBEsol); by 0.04 eV on average and 0.14 at most with a cutoff of 600 eV and exact projectors (6 holes, in r²SCAN). At the top of a tall species the holes' distance moved one by 0.11 eV. No thicker slab of a metal was tested. No shift of a surface species from a free molecule was checked against measurements, and such a one also has the error of the face's vacuum level. The lines are for this coverage, and include the field of the species in the other cells. In three PBEsol tests outside metals, a quarter of the coverage moved a line by 0.14 to 0.37 eV, or 14 to 27% of the species' change to the vacuum level. A line also depends on its structure: bonds 0.02 Å shorter moved one molecule's Hf 4f by 0.22 eV.", "substrate": {"about": "Its own lines are of a hole in a supercell of 81 atoms of the bulk crystal, at the slab's calculated lattice. The scales' crystals have lattices of their own, so even a pure metal's line can differ a little from the one that sets its scale.", "binding_energy_eV": {"Co 2p3/2": {"r²SCAN": 778.54, "RPBE": 778.61, "PBEsol": 778.59}, "Si 2p3/2": {"r²SCAN": 99.39, "RPBE": 99.5, "PBEsol": 99.58}}, "clean_face's_work_function_eV": {"r²SCAN": 5.29, "RPBE": 5.06, "PBEsol": 5.2}, "work_function_with_the_species_in_r²SCAN_eV": 5.15}, "lines": [{"line": "Co 2p3/2", "atom": "Co1", "which_is": "surface Co bonded to 2 H and 7 Si", "atoms_like_it_with_itself": 1, "bond_lengths_ang": {"H": [1.57, 1.57], "Si": "2.28 to 2.53"}, "height_over_the_clean_face's_outermost_heavy_atom_ang": -0.3, "binding_energy_eV": {"r²SCAN": 778.64, "RPBE": 778.68, "PBEsol": 778.68}, "shifts": [{"from": "the substrate's own line", "eV": {"r²SCAN": 0.1, "RPBE": 0.08, "PBEsol": 0.08}, "initial-state_part_in_r²SCAN_eV": 0.29, "final-state_part_in_r²SCAN_eV": -0.19}], "in_r²SCAN": {"bader_charge_without_and_with_the_hole_e": [-0.63, -0.45], "correction_for_the_hole's_images_already_included_eV": 0.0}}, {"line": "Si 2p3/2", "atom": "Si2", "which_is": "surface Si bonded to H, 3 Co and Si", "atoms_like_it_with_itself": 1, "bond_lengths_ang": {"H": [1.68], "Co": [2.21, 2.22, 2.31], "Si": [2.57]}, "height_over_the_clean_face's_outermost_heavy_atom_ang": 0.0, "binding_energy_eV": {"r²SCAN": 98.9, "RPBE": 99.01, "PBEsol": 99.12}, "shifts": [{"from": "the substrate's own line", "eV": {"r²SCAN": -0.49, "RPBE": -0.49, "PBEsol": -0.45}, "initial-state_part_in_r²SCAN_eV": -0.27, "final-state_part_in_r²SCAN_eV": -0.22}], "in_r²SCAN": {"bader_charge_without_and_with_the_hole_e": [0.84, -0.19], "correction_for_the_hole's_images_already_included_eV": 0.0}}, {"line": "Si 2p3/2", "atom": "Si3", "which_is": "surface Si bonded to H, 3 Co and 2 Si", "atoms_like_it_with_itself": 1, "bond_lengths_ang": {"H": [1.68], "Co": [2.21, 2.22, 2.31], "Si": [2.58, 2.62]}, "height_over_the_clean_face's_outermost_heavy_atom_ang": 0.0, "binding_energy_eV": {"r²SCAN": 98.9, "RPBE": 99.01, "PBEsol": 99.12}, "shifts": [{"from": "the substrate's own line", "eV": {"r²SCAN": -0.49, "RPBE": -0.49, "PBEsol": -0.45}, "initial-state_part_in_r²SCAN_eV": -0.27, "final-state_part_in_r²SCAN_eV": -0.22}], "in_r²SCAN": {"bader_charge_without_and_with_the_hole_e": [0.84, -0.19], "correction_for_the_hole's_images_already_included_eV": 0.0}}], "agreement_of_the_functionals": {"shifts_whose_sign_they_agree_on": 2, "shifts_whose_sign_they_disagree_on": 0, "other_shifts_within_0.1_eV_of_zero_in_one_or_more": 1, "their_mean_span": "0.03 eV, or 9% of the shifts' mean size"}, "clean_face's_top_atoms'_binding_energies_in_r²SCAN_eV": ["Si bonded to 3 Co and 3 Si, 0.0 Å deep: 98.54", "Co bonded to 7 Si, 0.7 Å deep: 778.24", "Si bonded to 4 Co and 3 Si, 1.4 Å deep: 99.23", "Si bonded to 4 Co, 2.9 Å deep: 99.33"], "structure": {"about": "In Å, with z along the outward normal. The atoms with lines are numbered, and the rest of the species and the slab's nearest atoms follow.", "cell_ang": [[11.259, 0.0, 0.0], [-5.629, 9.75, 0.0], [0.0, 0.0, 19.0]], "atoms": ["Co1 0.00 0.00 0.00", "Si2 0.00 2.29 0.35", "Si3 1.98 -1.14 0.35", "H 0.64 -0.69 1.26", "H -0.29 0.90 1.25", "Co -1.85 3.27 -0.35", "Co 1.90 -3.24 -0.35", "Co 3.76 0.00 -0.32", "Co 1.88 3.26 -0.31", "Si -1.95 -1.12 0.37", "Si -1.83 1.09 -1.09", "Si 0.02 -2.13 -1.09", "Si 1.87 1.08 -1.06", "Si 0.02 0.01 -2.53", "Si 0.02 4.38 -1.14", "Si 3.81 -2.18 -1.14"]}, "run_times": ["the ground state of a slab in VASP, in PBEsol and then RPBE and then r²SCAN (83 atoms): 1,424 s on 16 vCPUs (AMD EPYC).", "a core hole of a slab in VASP, in PBEsol and then RPBE and then r²SCAN, 3 runs (83 atoms): 922 to 1,120 s each on 16 vCPUs (AMD EPYC)."]}